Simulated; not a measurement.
{"formula": "Rh2Zn11", "space_group": "I-43m", "property": "orbital make-up of the electronic states", "method": {"name": "r²SCAN, with Löwdin's projections of the states", "program": "our DFT code", "known_error": "In our tests on 61 crystals, our DFT code and VASP agreed within 0.05 eV on a centre and 1 point on a share nine times in ten, but another choice of orbitals often changes a share by 10 to 60% of itself, and typically moves a centre by 0.1 eV, or by 0.3 for an early metal's d and 0.7 for a metal's p."}, "notes": ["Our DFT code projects the states on free atoms' orbitals, made orthogonal by Löwdin's method, and our own script averages over energy, so counts and shares are approximate.", "A shell's centre is the mean energy of the middle 80% of its filled states, over all its element's atoms, and its marks are the means around their 10% and 90% points. Its count includes its share of the bonds, so a formally empty shell has one too.", "In our tests against measurement (in arXiv:1505.05245 and arXiv:2007.11150), r²SCAN put the d states of Zn and Cd 1.6 to 3.2 eV too high.", "Energies are from the Fermi level, and states are counted down to −12 eV, or −17 for Zn 3d. A shell may have gaps between its marks, so its centre is a mean and needn't be a level. Weight in a distant band can pull a mark far out, and the centre too.", "Densities of states are of both spins, and are converged to about 5%, except beside narrow peaks and in dips. Those at the Fermi level are averaged over about 0.1 eV, so beside a steep edge they take in its tail."], "caution": "Some of these results are doubtful; see the notes after them.", "values": {"filled_shells": {"Rh 4d": {"electrons_per_atom": 8.9, "centre_eV": -2.46, "lower_mark_eV": -5.1, "upper_mark_eV": -1.0}, "Zn 3d": {"electrons_per_atom": 10.0, "centre_eV": -7.5, "lower_mark_eV": -8.2, "upper_mark_eV": -6.9}}, "states_at_the_fermi_level_per_eV_per_atom": 0.28, "mean_states_per_eV_per_atom_in_ranges_from_the_fermi_level": {"−1.5 to 0 eV": 0.39, "−0.3 to 0 eV": 0.47, "0 to 0.3 eV": 0.24, "0 to 1.5 eV": 0.16}, "shares_at_the_fermi_level_percent": {"Rh 4d": 25, "Zn 3d": 2, "the rest": 73}, "states_at_the_fermi_level_per_eV_per_atom_of_its_element": {"Rh 4d": 0.45, "Zn 3d": 0.007}}, "structure": {"cell": {"a": 8.987}, "sites": [["Rh", "8c", 0.1725, 0.1725, 0.1725], ["Zn", "8c", 0.3934, 0.3934, 0.3934], ["Zn", "12e", 0.3557, 0, 0], ["Zn", "24g", 0.1906, 0.1906, 0.4583]], "relaxed_in": "r²SCAN", "starting_structure": "a calculated one from the Materials Project"}, "ground_state": {"method": "r²SCAN", "program": "our DFT code", "energy_above_hull_meV_per_atom": 0, "magnetic_order": "none"}, "notes_on_the_results": {"notes": ["Within 1.5 eV of the Fermi level the density of states, per eV and atom and averaged over about 0.1 eV, is highest (0.57) at −0.40 eV. It stays above half of that from −0.62 to −0.03 eV. Within 1.5 eV of the Fermi level it is lowest (0.096) at +0.90 eV.", "The rest of the states lies in shells that aren't named, such as most elements' outer s, or in no orbital, as between the atoms. At the Fermi level it is so large that the named shells are a poor description. Most metals' empty p shells aren't projected on, so their neighbours' counts and shares take in part of that weight."]}, "run_times": {"this_property": ["Our DFT code, r²SCAN single point with density of states (26 atoms, 6×6×6 k-mesh, 11×11×11 k-mesh for the density of states): 60 s on 16 vCPUs (AMD EPYC)."]}}